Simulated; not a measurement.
{"formula": "Na2Al2SeS3", "space_group": "C2", "property": "relaxed structure and formation energy", "method": {"name": "r²SCAN", "program": "dft", "known_error": "On compounds other than oxides and halides in our tests, it missed measured formation enthalpies by 0.06 eV per atom and volumes by 1.6% on average. Its competing phases and elements may have used any of our builds. Put on one zero, their energies agreed within 0.13 meV per atom in nine of ten, but about one magnetic run in fifty ended in another state."}, "notes": ["A learned potential took the relaxation's first steps, and DFT finished it. No distortion of lower symmetry was looked for, except any that an order of spins or orbitals brings, so the crystal may be unstable against one.", "The hull is built from a list of measured and predicted phases of these elements, in the same method. Most of those were relaxed by a learned potential and then loosely by DFT, which in a few left the potential's cell as it was.", "A label such as S1 counts that element's sites, in the structure's order.", "The formation energy is relative to bcc Na, fcc Al, trigonal Se and orthorhombic S₈.", "Our list of phases has no other structure of this formula, so none was compared.", "The gap in r²SCAN is typically 20 to 30% too narrow, by our tests."], "values": {"formation_energy_eV_per_atom": -1.372, "energy_above_hull_meV_per_atom": 3, "cohesive_energy_eV_per_atom": 3.96, "band_gap_eV": 4.02, "gap_is_direct": false, "least_direct_gap_eV": 4.06, "density_g_per_cm3": 2.44, "volume_Å3_per_atom": 23.38, "magnetic_order": "none", "dimensions_of_bonding": 3, "is_polar": true, "nearest_neighbours_Å": {"Al–S": 2.25, "Al–Se": 2.39, "Na–S": 2.77}, "neighbours": {"Na": "3 S (1 at 2.77 and 2 at 2.79 Å) and 1 Se at 2.89 Å [NaS₃Se, with angles of 96 to 135°]", "Al": "3 S (1 at 2.25 and 2 at 2.26 Å) and 1 Se at 2.39 Å [AlS₃Se tetrahedron, angles 104 to 120°]", "Se": "2 Al at 2.39 Å (118° apart) and 2 Na at 2.89 Å", "S1": "2 Al at 2.25 Å (119° apart) and 2 Na at 2.77 Å", "S2": "2 Al at 2.26 Å (118° apart) and 2 Na at 2.79 Å"}, "shortest_distances_of_other_pairs_Å": {"Na–Na": 3.8, "Na–Al": 3.81, "Al–Al": 3.88}, "lowest_mixture_of_other_formulas": [{"formula": "NaAlS2", "space_group": "I-42d", "share_of_atoms": 0.5, "formation_energy_eV_per_atom": -1.421, "structure_is_from": "OQMD"}, {"formula": "NaAlSeS", "space_group": "Pnma", "share_of_atoms": 0.5, "formation_energy_eV_per_atom": -1.329, "structure_is_from": "our own calculations"}], "energy_above_that_mixture_meV_per_atom": 3}, "structure": {"cell": {"a": 11.115, "b": 6.315, "c": 6.401, "beta": 123.63}, "sites": [["Na", "4c", 0.1364, 0, 0.8782], ["Al", "4c", 0.1281, 0.4823, 0.3838], ["Se", "2a", 0, 0.6776, 0], ["S", "2b", 0, 0.3, 0.5], ["S", "4c", 0.2498, 0.7333, 0.6801]], "relaxed_in": "r²SCAN", "before_relaxation": {"source": "a calculated one from the Open Quantum Materials Database", "space_group": "C2", "cell": {"a": 11.292, "b": 6.315, "c": 6.39, "beta": 122.79}, "sites": [["Na", "4c", 0.132, 0, 0.8737], ["Al", "4c", 0.1287, 0.4803, 0.3844], ["Se", "2a", 0, 0.675, 0], ["S", "2b", 0, 0.2996, 0.5], ["S", "4c", 0.2495, 0.7312, 0.6799]]}}, "notes_on_the_results": {"notes": ["Through its 1 Se and 3 S, Na shares corners with 4 Na (Na–S/Se–Na 86 to 94°) and 8 Al. Through its 1 Se and 3 S, Al shares corners with 8 Na and 4 Al (Al–S/Se–Al 118 to 119°).", "The relaxed crystal is itself among the listed phases, one from OQMD.", "No moments survive from a start with parallel spins.", "The band gap is indirect, from the zone-boundary point k = (1, 0, −0.5) to Γ. The least direct gap lies at Γ. Here k is in the reciprocal axes of the conventional cell."]}, "run_times": {"relaxation_and_ground_state": ["The learned potential PET-MAD, first guess at the structure, which DFT may not use (8 atoms): 14 s on 4 vCPUs (AMD EPYC).", "r²SCAN single point, 2 runs (8 atoms): 13 s (200 k-points) and 16 s (48 k-points, spin-polarised) on 4 vCPUs.", "r²SCAN relaxation (8 atoms, 48 k-points, 5 steps): 17 s on 4 vCPUs (Intel Xeon).", "r²SCAN single point with band energies, 3 runs (8 atoms, 48 k-points): from 9 s (bands at 19 k-points) to 17 s (bands at 117 k-points) on 4 vCPUs, summing to 37 s.", "Together these used 6.5 vCPU-minutes."]}}